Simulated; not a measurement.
{"formula": "C14H10Ag2N2O9", "space_group": "C2/c", "property": "band gap under pressure", "method": {"name": "r²SCAN+rVV10, from cells of slightly less and more volume with the shape and atoms relaxed, at 0 K", "program": "dft", "known_error": "In our tests of r²SCAN on nine mostly stiff crystals without moments, the gap's dE/d ln V was on average 1.0 eV from the measured one and its dE/dP 7 meV per GPa, though a soft crystal's error per GPa can be many times that."}, "notes": ["Its molecules, chains or layers are only weakly bound to one another, so the modulus, and any slope per GPa, is rough.", "The remaining notes are on the crystal's structure and ground state.", "r²SCAN+rVV10 puts Cu's and Ag's filled d levels too high, so such a compound's gap is typically 0.6 to 1.1 eV too narrow, and can close."], "caution": "Some of these results are doubtful; see the notes after them.", "values": {"gap_slope_with_pressure_meV_per_GPa": -137, "gap_slope_with_log_volume_eV": 2.7, "least_direct_gap_slope_with_log_volume_eV": 2.64, "hydrostatic_bulk_modulus_GPa": 19.7}, "structure": {"cell": {"a": 19.416, "b": 6.661, "c": 11.864, "beta": 104.99}, "sites": [["Ag", "4a", 0, 0, 0], ["Ag", "4e", 0, 0.1268, 0.25], ["C", "8f", 0.0724, 0.3867, 0.4892], ["C", "8f", 0.1098, 0.4248, 0.0398], ["C", "8f", 0.1131, 0.3694, 0.1546], ["C", "8f", 0.1425, 0.1864, 0.1978], ["C", "8f", 0.1394, 0.3007, 0.97], ["C", "8f", 0.1696, 0.0633, 0.125], ["C", "8f", 0.17, 0.1186, 0.0124], ["O", "4e", 0, 0.792, 0.25], ["O", "8f", 0.0494, 0.2759, 0.5594], ["O", "8f", 0.0649, 0.3518, 0.3833], ["O", "8f", 0.1969, 0.1809, 0.7673], ["O", "8f", 0.2236, 0.2375, 0.604], ["N", "8f", 0.199, 0.1318, 0.6686], ["H", "8f", -0.0152, 0.2891, 0.8071], ["H", "8f", 0.0926, 0.4676, 0.2107], ["H", "8f", 0.1463, 0.1424, 0.2869], ["H", "8f", 0.1381, 0.3468, 0.8823], ["H", "8f", 0.194, 0.0214, 0.9601]], "relaxed_in": "r²SCAN+rVV10", "starting_structure": "a measured one from the Crystallography Open Database"}, "ground_state": {"method": "r²SCAN+rVV10", "program": "dft", "energy_above_hull_meV_per_atom": 392, "band_gap_eV": 2.17, "magnetic_order": "none"}, "notes_on_the_results": {"notes": ["With 2% less and more volume (steps of 0.02 in ln V), and the shape and atoms relaxed, the pressure changes by +0.43 and −0.36 GPa, which is a bulk modulus of 19.7 GPa. Each 1% of volume changes a by 0.87%, b by −0.04% and c by 0.15%, and the angles too.", "The r²SCAN+rVV10 gap changes by −57 meV when squeezed and by +52 meV when stretched, so dE/d ln V is 2.70 eV and dE/dP is −137.2 meV per GPa.", "The least direct gap changes by −54 meV when squeezed and by +52 meV when stretched, so its dE/d ln V is 2.64 eV and its dE/dP is −134.3 meV per GPa.", "Its elastic constants didn't settle whether the structure is mechanically stable, and these results are for it with its symmetry kept.", "The remaining notes are on the crystal's structure and ground state.", "Its volume ends 8% smaller and its cell's a ends 8% shorter than in the measured structure from which it began. The calculation leaves out thermal and zero-point expansion."]}, "run_times": {"this_property": ["r²SCAN+rVV10 relaxation in a fixed cell, 9 runs (74 atoms, 72 k-points): from 35 s (1 step) to 1.9 min (9 steps) on 16 vCPUs, summing to 11 min.", "r²SCAN+rVV10 single point with band energies, 3 runs (74 atoms, 16 k-points, bands at 27 k-points): 17 to 19 s each on 16 vCPUs (Intel Xeon), summing to 54 s.", "Together these used 3.0 vCPU-hours."]}}